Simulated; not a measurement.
{"formula": "VO2", "space_group": "Pnma", "property": "magnetocrystalline anisotropy and orbital moments", "method": {"name": "r²SCAN with spin–orbit coupling, by second variation with a local stand-in for r²SCAN's exchange–correlation kernel in the spins' response", "program": "dft", "known_error": "On 20 ferromagnetic metals in our tests, given their measured structures and orders, it had the measured easy direction for 15 and the anisotropy constant within a factor of two for 10, but another order can reverse its sign."}, "notes": ["The finest k-mesh has 2,912 points, with 80 empty bands and a smearing of 0.1 eV.", "An element's sites are numbered as they come in the structure.", "The remaining notes are on the crystal's structure and ground state.", "A real form can lie above another if it is made at high pressure or temperature. DFT can also misrank two forms, as r²SCAN puts rutile above anatase, and hcp Co above bcc.", "r²SCAN+U can choose the wrong magnetic order, or give one to a crystal that really has none.", "A U can give moments to a compound with one d electron that really has none, as it does the metal SrVO₃, and VO₂, whose ions really pair."], "caution": "The crystal's structure or ground state is in some doubt; see the notes after the results.", "values": {"anisotropy_constant_MJ_per_m3": null}, "structure": {"cell": {"a": 9.379, "b": 2.85, "c": 4.795}, "sites": [["V", "4c", 0.1368, 0.25, 0.0766], ["O", "4c", 0.2691, 0.25, 0.3663], ["O", "4c", 0.4735, 0.25, 0.7109]], "relaxed_in": "r²SCAN+U (U = 1 eV on V)", "starting_structure": "a measured one from the Crystallography Open Database"}, "ground_state": {"method": "r²SCAN+U", "program": "dft", "energy_above_hull_meV_per_atom": 75, "magnetic_order": "ferromagnetic"}, "notes_on_the_results": {"notes": ["None of the figures below is given as a value, since it is an oxide or a halide that comes out as a metal, which is often false and then spoils the anisotropy.", "Spin–orbit coupling is added to the collinear state by second variation. In r²SCAN the spin moments within atomic spheres are V 0.87, O1 −0.10, O2 −0.05 μB. This calculation leaves out the U, so its moments and gap differ from the ground state's. The net spin moment gives μ₀M = 0.36 T.", "The easiest direction comes out as b. Spins along c cost 0.0164 meV per magnetic atom more, and along a, the hardest, 0.0211. The barrier between the first two is K = 0.082 MJ/m³, to within about 0.006 from the k-points and their smearing.", "Orbital moments within atomic spheres, in second variation, with the spins along b and then along c, and positive where parallel to the atom's spin: V −0.021 and −0.020 μB.", "The remaining notes are on the crystal's structure and ground state.", "Started from a learned potential's guess instead, DFT relaxes the crystal into another form, with space group Pnma and 10.74 Å³ per atom, which is 27 meV per atom lower.", "The crystal lies 75 meV per atom above another structure of this formula, one from the Materials Project in space group Pbca.", "The crystal comes out as a metal with its U, which suits insulators: a U favours moments, and an order of charges or orbitals that would open a gap can be missed."]}, "run_times": {"this_property": ["r²SCAN single point with force-theorem magnetic anisotropy, 2 runs (12 atoms, 364 k-points, spin-polarised): 49 s and 2.0 min (2,912-point k-mesh for the non-self-consistent bands) on 16 vCPUs (AMD EPYC).", "pymatgen, Ewald sums of magnetic dipoles: 1 s on 4 vCPUs (AMD EPYC).", "Together these used 45 vCPU-minutes."]}}